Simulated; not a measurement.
{"step": "cyclo[CH(SiH3)CHCHCHCH]* → (Cp)* + SiH3*", "abbreviations": {"Cp": "cyclopentadienyl, C5H5"}, "face": "CoSi₂(110)", "about": "Part of a network of reactions for the thermal atomic layer deposition of CoSi2 on itself. The slab was cut from the crystal at rev-vdW-DF2's lattice (a = 5.349 Å), and is 7.6 Å thick, with its lowest 60% of atoms held and Co and Si outermost. In rev-vdW-DF2 its surface energy is 16% above that of the lowest face that was tried, (111), at chemical potentials midway between those of the film's equilibria with its two neighbouring solids. In rev-vdW-DF2's tests of this slab with Cl, CO and an adatom, a finer k-mesh than the energies' moved an energy of adsorption by up to 0.03 eV (1.8%), a wider cell (where the site was the same) by 0.02 eV (1.3%), and more held layers by 0.03 eV (1.8%), where the percentages are of those energies' mean size.", "method": "Plane-wave PAW DFT in our DFT code. rev-vdW-DF2 made the structures and vibrations, from starts that learned potentials proposed, and r²SCAN+rVV10, optB88-vdW and RPBE are single points on those structures. optB88-vdW is close kin to rev-vdW-DF2, so their agreement shows little, and RPBE has no dispersion, so it binds large fragments too weakly. A star marks what is adsorbed. Each fragment is alone in its cell on a clean face, where a film that grows is crowded and rough. Energies are electronic, with no zero-point energy unless they say so. The slab is Co30Si60, with its lowest 54 atoms held, in a cell of 1.21 nm² by 25 Å, with a dipole correction. Its k-mesh is 2×2 shifted for structures and 3×3 shifted for energies, which are extrapolated from a Gaussian smearing of 0.2 eV. Each energy had a search for lower electronic states. rev-vdW-DF2's also tested for a magnet, and the other methods have spin only where it found one. Wavenumbers are with the slab held still, so by the reduced mass the stretch of a bond to one of its atoms is too low, by up to about half where that atom is much the lighter. Reactants and products are each at their lowest found, and apart, from runs that aren't among those timed here. For a metal complex that any cycle doses, a whole silane, H2, O2, O3 and N2O, that is only among the forms in which it lands from the gas. Free molecules and solids were relaxed in rev-vdW-DF2 too, in cells and meshes of their own, and each method has one cutoff for them and the slab. Atoms count as bonded within 1.22 times the sum of their covalent radii plus 0.1 Å, and hollows of different stacking aren't told apart.", "search": "The learned potential PET-MAD began 18 scans and 40 guesses with the bonds half made, and refined the lowest, which it also tried at 24 other places. Another learned potential climbed from 32 copies of the lowest tops. DFT tried 1 of the lowest paths, and a lower one may exist. Moves between sites and conformers are taken to be faster than the step. One calculator jumped between all these structures, which is the likely cause of any warning on its trajectory's energy.", "known_errors": ["Against 15 barriers of small molecules on Ru, Rh, Ir and NiAl, derived from measurements (three are those of functionals that match molecular beams, one of them RPBE), the mean absolute error was 0.41 eV (46% of the mean size) in rev-vdW-DF2, 0.50 (55%) in r²SCAN+rVV10, 0.35 (39%) in optB88-vdW and 0.16 (18%) in RPBE. On average rev-vdW-DF2 put the 7 from the gas 0.56 eV (77%) too low, the 5 splittings on the surface 0.29 eV (31%) too low and the 3 recombinations 0.28 eV (22%) too high. In rev-vdW-DF2, 29 differences between them of over 0.2 eV (0.87 on average) were 58% off, and 86% had the right sign. So rev-vdW-DF2 missed our pass mark (0.2 eV and 25%, with differences under 50% off and 85% right in sign). RPBE met it. Trends between faces are barely tested. No measured case had a halogen, a precursor or a large ligand, or was on Mo or a silicide.", "A random 162 steps were searched again on PET-MAD alone, about three times as hard and from another seed. In rev-vdW-DF2 its top was over 0.1 eV lower (about 14% of a typical barrier) in 24, and that much higher in 11. Only 10 of the lower ones were converged saddles that lead to the products, and those were at most 0.5 eV lower.", "As a test of the program alone, VASP made r²SCAN+rVV10 single points on the same structures for 1099 steps of smaller fragments without spin. Its barriers differed from our DFT code's by a mean 0.004 eV (0.6% of their mean size), and by at most 0.03."], "outcome": "The top is a saddle that was converged on DFT's forces, with a negative curvature along its mode. DFT relaxations from its two sides gave the structures before and after it. Those could stop at 0.05 eV/Å, so either may be a shelf and no true minimum.", "top_above_the_reactants_eV": {"rev-vdW-DF2": 1.98, "r²SCAN+rVV10": 1.97, "optB88-vdW": 2.18, "RPBE": 2.33, "range": "0.36 eV, 17% of their mean size (0.21 eV without RPBE)"}, "top_above_the_free_molecule_eV": {"rev-vdW-DF2": 0.56, "r²SCAN+rVV10": 0.27, "optB88-vdW": 0.81, "RPBE": 2.16, "range": "1.89 eV, 199% of their mean size (0.54 eV without RPBE)", "signs": "agree"}, "reaction_energy_eV": {"rev-vdW-DF2": -0.71, "r²SCAN+rVV10": -0.84, "optB88-vdW": -0.64, "RPBE": -0.53, "range": "0.31 eV, 46% of their mean size (0.20 eV without RPBE)", "signs": "agree"}, "rates": {"about": "By transition-state theory, at kT/h over the highest in free energy of the top and the two sides, with no tunnelling, diffusion or count of equivalent paths. Where two fragments meet, a constant is per site, and is to be multiplied by both coverages. The adsorbate's atoms vibrate harmonically on a rigid slab, with imaginary modes and those under 50 cm⁻¹ raised to that, which understates the entropy of what is loosely bound.", "°C": [200, 300, 400], "forward": {"rev-vdW-DF2_zero_point_change_to_the_top_eV": -0.09, "rev-vdW-DF2_prefactor_over_the_top_at_300_°C_per_s": "1.1e+12", "log10_rate_constant_per_s": {"rev-vdW-DF2": [-8.1, -4.5, -2.1], "r²SCAN+rVV10": [-8.0, -4.5, -2.0], "optB88-vdW": [-10.3, -6.3, -3.6], "RPBE": [-11.8, -7.6, -4.7], "range": [3.8, 3.1, 2.7], "range_without_RPBE": [2.3, 1.8, 1.6]}}, "backward": {"rev-vdW-DF2_zero_point_change_to_the_top_eV": -0.06, "rev-vdW-DF2_prefactor_over_the_top_at_300_°C_per_s": "1.7e+13", "log10_rate_constant_per_s": {"rev-vdW-DF2": [-14.8, -9.9, -6.4], "r²SCAN+rVV10": [-16.2, -11.0, -7.3], "optB88-vdW": [-16.3, -11.1, -7.4], "RPBE": [-16.7, -11.4, -7.7], "range": [1.9, 1.5, 1.3], "range_without_RPBE": [1.5, 1.2, 1.0]}}, "from_the_gas": {"about": "Of an ideal gas that is trapped at every collision, and then either leaves or takes this step, on 15 sites a nm².", "collisions_per_site_and_s_at_10_Pa": [8200.0, 7500.0, 6900.0], "log10_chance_per_collision": {"rev-vdW-DF2": [-12.1, -11.1, -10.4], "r²SCAN+rVV10": [-9.1, -8.6, -8.2], "optB88-vdW": [-14.8, -13.4, -12.3], "RPBE": [-29.2, -25.2, -22.4], "range": [20.1, 16.6, 14.2], "range_without_RPBE": [5.7, 4.8, 4.1]}}}, "in_rev-vdW-DF2": {"apart": {"cyclo[CH(SiH3)CHCHCHCH]*": "C to 1 Si (×2); C to 1 Co (×2)", "(Cp)*": "C to 1 Co; C to 1 Si (×3); C to 1 Co and 1 Si", "SiH3*": "Si to 1 Co and 1 Si; H to 1 Co"}, "along_the_path": {"before": {"eV_against_the_top_on_the_structures_mesh": -1.99, "parting_Si1–C5_Å": 1.9, "bonded": "C to 1 Si (×4)"}, "top": {"eV_against_the_top_on_the_structures_mesh": 0.0, "parting_Si1–C5_Å": 2.29, "bonded": "Si to 1 Co; C to 1 Co; H to 1 Co; C to 1 Si (×2); C to 1 Co and 1 Si (×2)"}, "after": {"eV_against_the_top_on_the_structures_mesh": -0.86, "parting_Si1–C5_Å": 3.72, "bonded": "Si to 1 Co and 1 Si; C to 1 Si (×3); C to 1 Co; C to 1 Co and 1 Si"}}, "at_the_top": {"bonds_to_the_slab_Å": {"Si1–Co(s)": [2.33], "C5–Co(s)": [2.06], "H6–Co(s)": [1.82], "C7–Si(s)": [2.07], "C9–Si(s)": [2.13], "C9–Co(s)": [2.14], "C11–Si(s)": [2.13], "C11–Co(s)": [2.16], "C13–Si(s)": [2.05]}, "own_bonds_Å": {"Si1–H2": 1.5, "Si1–H3": 1.5, "Si1–H4": 1.51, "Si1–C5": 2.29, "C5–C7": 1.51, "C7–C9": 1.56, "C9–C11": 1.54, "C5–C13": 1.51, "C11–C13": 1.56}, "bader_charge_e": -1.81, "bader_charges_e": {"Si1": 2.21, "C5": -0.38, "C7": -0.48, "C9": -0.44, "C11": -0.44, "C13": -0.5}, "work_function_eV": {"clean": 5.09, "with_it": 4.67}, "d_band_centre_of_the_bonded_atoms_when_clean_eV": -1.17, "largest_move_of_a_slab_atom_Å": 0.33, "wavenumbers_cm-1": "334i 94 113 197 271 278 289 294 323 403 481 581 583 605 649 685 773 820 845 863 906 940 944 954 958 981 1005 1039 1050 1149 1151 1218 1232 1376 2024 2089 2096 2443 2965 2970 2997 3008", "structure_Å": "Si1 0.00 0.00 2.32; H2 0.78 -1.03 3.09; H3 0.00 1.28 3.10; H4 -1.43 -0.48 2.43; C5 1.94 0.67 1.32; H6 2.14 0.74 0.21; C7 2.26 2.11 1.65; H8 1.89 2.54 2.59; C9 3.82 2.12 1.61; H10 4.26 2.74 2.41; C11 4.32 0.67 1.60; H12 5.05 0.45 2.39; C13 3.08 -0.28 1.64; H14 3.05 -0.84 2.59; Co(s) 0.42 0.16 0.04; Si(s) 1.05 2.69 0.07; Co(s) 5.36 1.88 0.15; Si(s) 3.69 3.40 -0.09; Si(s) 5.06 -0.34 -0.12; Si(s) 2.51 -1.47 0.07"}}, "notes": ["cyclo[CH(SiH3)CHCHCHCH]* is taken as it lands from the gas, with no full bond from its Si to the slab. A form with one may be much lower, and may be the one in which it lands on another face."], "doubts": ["Some of these results are doubtful; see the notes after them."], "notes_on_the_results": {"doubts": ["On PET-MAD the molecule broke as it landed in 54 of 112 tries, so it probably also has a faster way to split than this one."]}, "run_times": ["a search for a fragment's poses with the learned potential PET-MAD (104 atoms): 2,157 s on 16 vCPUs (Intel Xeon).", "a search for a step's saddles with the learned potential PET-MAD (104 atoms): 2,654 s on 16 vCPUs (AMD EPYC).", "rev-vdW-DF2 search for a saddle and its ends in our DFT code, with the learned potential PET-MAD choosing the steps (104 atoms): 1,354 s on 16 vCPUs (Intel Xeon).", "rev-vdW-DF2 relaxation of a slab in our DFT code (90 atoms): 25 s on 16 vCPUs (AMD EPYC).", "rev-vdW-DF2 single point on a slab in our DFT code, with a search for lower electronic states, 3 runs (90 to 104 atoms): 59 to 470 s each on 16 vCPUs (AMD EPYC, Intel Xeon).", "r²SCAN+rVV10 single point on a slab in our DFT code, with a search for lower electronic states, 2 runs (90 to 104 atoms): 132 to 189 s each on 16 vCPUs (AMD EPYC).", "optB88-vdW single point on a slab in our DFT code, with a search for lower electronic states, 2 runs (90 to 104 atoms): 65 to 154 s each on 16 vCPUs (AMD EPYC, Intel Xeon).", "RPBE single point on a slab in our DFT code, with a search for lower electronic states, 2 runs (90 to 104 atoms): 38 to 48 s each on 16 vCPUs (AMD EPYC, Intel Xeon).", "searches for saddles and their ends with a learned potential, and not DFT (104 atoms): 11 s on one shared H100.", "rev-vdW-DF2 force constants of an adsorbate by finite differences in our DFT code, 3 runs (104 atoms): 447 to 705 s each on 16 vCPUs (AMD EPYC)."]}